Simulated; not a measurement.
{"formula": "ZrSnSe3", "space_group": "Pnma", "property": "refractive index and optical absorption", "method": {"name": "r²SCAN+rVV10 by independent particles, moved to HSE06's gap, without excitons, local fields, phonons or spin–orbit coupling", "program": "dft", "known_error": "In our tests on 54 crystals with direct gaps over 1.2 eV, it missed the refractive index measured below the gap by 3% on average, while Abbe numbers were about a quarter too high, and absorption near the edge was often only half the measured."}, "notes": ["Local fields would lower the index and the absorption most for light polarised perpendicular to its chains.", "The onsets share the error of HSE06's gap. In our tests on 150 semiconductors to which it gave 1 to 4 eV, HSE06 missed the measured gap by 0.3 eV on average, and was up to about 1 eV too narrow in ionic ones.", "Coordinates of k are in the reciprocal axes of the conventional cell."], "caution": "Some of these results are doubtful; see the notes after them.", "structure": {"cell": {"a": 9.707, "b": 3.859, "c": 14.479}, "sites": [["Zr", "4c", 0.159, 0.25, 0.049], ["Sn", "4c", 0.0509, 0.25, 0.6657], ["Se", "4c", 0.0148, 0.25, 0.8898], ["Se", "4c", 0.1705, 0.25, 0.4885], ["Se", "4c", 0.2673, 0.25, 0.2187]], "relaxed_in": "r²SCAN+rVV10", "starting_structure": "a calculated one from the Alexandria database"}, "values": {"refractive_index_at_long_wavelengths": 3.17, "electronic_permittivity": 10.1, "refractive_index_at_589_nm": 3.96, "refractive_index_at_589_nm_by_polarisation": {"along a": 3.81, "along b": 4.38, "along c": 3.76}, "birefringence_at_long_wavelengths": 0.145, "birefringence_at_589_nm": 0.614, "abbe_number": null, "onset_of_direct_absorption_at_1_per_μm_eV": 1.4, "onset_above_band_gap_eV": 0.21, "onset_of_direct_absorption_at_10_per_μm_eV": 2.06, "direct_absorption_at_589_nm_per_μm": 13, "efficiency_of_an_ideal_solar_cell_0.5_μm_thick_by_direct_absorption_percent": 25.7}, "ground_state": {"method": "r²SCAN+rVV10", "program": "dft", "energy_above_hull_meV_per_atom": 0, "magnetic_order": "none"}, "notes_on_the_results": {"notes": ["Every transition is moved up by 0.31 eV, which makes the least direct gap 1.20 eV, as in HSE06. That is also its band gap, to within 0.02 eV.", "The transition across r²SCAN+rVV10's least direct gap, at a point near k = (0.22, 0, 0), is weak: its Kane energy 2|p|²/m is 0.04 eV, as a mean over polarisations (0.00 along a, 0.00 along b and 0.11 along c). The first transition at that point whose mean Kane energy is 1 eV or more lies 0.81 eV higher.", "Some polarisation reaches 1 per μm at 1.36 eV, and at 1.92 eV all of them do, a spread of 0.56 eV. By axis, it is first reached at 1.36 eV along a, 1.92 eV along b and 1.39 eV along c. In between, the strongest absorption falls back to 1.7 per μm, at 1.51 eV.", "Up to 8 eV, the mean ε₂, smoothed by 0.1 eV, has peaks of 14 at 2.6 eV and 13 at 5.0 eV.", "Light of 589 nm lies above the direct gap, so the index there is the real part of a complex one, which we haven't tested and which can change fast with the wavelength. The mean index rises by 0.3405 from 656 to 486 nm, for an Abbe number of 8.6, which doesn't count, since the crystal absorbs at or near those wavelengths.", "Sunlight (AM1.5G) offers 40.4 mA/cm² above the band gap of 1.19 eV, of which a film 500 nm thick on a mirror, with no reflection at its front, absorbs 31.4. With only the radiative loss of a perfect absorber with that gap, a film's efficiency would be 25.7%.", "The remaining notes are on the crystal's structure and ground state.", "At its size, the gap in r²SCAN+rVV10 is typically 20 to 40% too narrow, by our tests, and can be under half the real one."]}, "run_times": {"this_property": ["HSE06 single point with band energies (20 atoms, 32 k-points, bands at 6 k-points): 51 s on 32 vCPUs (AMD EPYC).", "r²SCAN+rVV10 single point with independent-particle optics (20 atoms, 60 k-points, 30-point k-mesh for the optics, 265 bands, k·p interpolation between the k-points): 51 s on 16 vCPUs (AMD EPYC).", "r²SCAN+rVV10 single point with independent-particle optics (20 atoms, 60 k-points, 1 k-point for the optics, 51 empty bands): 26 s on 16 vCPUs (AMD EPYC).", "Together these used 48 vCPU-minutes."]}}